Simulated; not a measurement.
{"material": "amorphous Si₇₇Y₂₃ oxide", "family": "silicate glasses and oxynitrides", "design": {"base": "Si", "second": "Y", "second_percent": 23, "third": null, "third_percent": 0, "fourth": null, "fourth_percent": 0, "nitrogen": 0}, "nominal_atomic_percent": {"O": 65.34, "Si": 26.69, "Y": 7.97}, "method": "One cell of this glass, which learned potentials quenched from the melt and DFT then relaxed. One cell's values scatter about the glass's. Springs kept the hot anions from pairing. So fast a quench leaves more disorder than a real glass has, and the composition may really crystallise or unmix. VASP then calculated the cells in r²SCAN+rVV10 at one k-point, without spin. A cell counts as relaxed if no force is over 0.15 eV/Å. A learned potential proposes how the ions follow a strain or a field, and directions in which it slides are pinned. That can leave one cell's modulus a fifth too high. The moduli are Voigt's averages, an upper bound. Neighbours are counted within 1.32 times the cation's usual distance to its three nearest anions, and their means are over the cations. The mean bond length averages each kind of bond's median. The formation energy is from the elements' crystals and molecules, whose runs had their own cutoff and k-meshes, with no correction. The electrons' responses are plain r²SCAN's. The spectrum is of independent electrons on a finer mesh, with the empty bands raised by HSE06's shift. Tauc's line is fitted where α is 30,000 to 200,000 per cm, and no gap is given where it ends well below the cells' lowest transitions. The index is at 633 nm, from ε∞ in a finite field, with that spectrum's dispersion.", "check_against_measurements": {"summary": "Against measurements on dense films and bulk glasses of oxides and oxynitrides, this method's mean error, and its root-mean-square error in a change, were: density 1% low and 5% (45 cases); Young's modulus 18% low and 21% (29 cases); index 1% high and 3% (34 cases); dielectric constant κ 3% low and 37% (76 cases); Tauc gap 13% low and 23% (31 cases, and 1 with no value). Over amorphous materials of all sorts, they were 1% high and 2% for 50 bond lengths, and 1% high and 13% for 53 coordination numbers. No formation energy or thermal conductivity was compared.", "properties": {"density": {"bar": "met", "least_change_taken_as_resolved": "12%"}, "Young's modulus": {"bar": "missed, with an error in a change of 21% (23% among films), against a bar of 11% and 64% for predicting no change", "least_change_taken_as_resolved": "26%"}, "refractive index": {"bar": "missed, with an error in a change of 4.1% among films, against a bar of 3.5% and 19% for predicting no change", "least_change_taken_as_resolved": "7%"}, "dielectric constant κ": {"bar": "missed, with an error in a change of 37% (45% among films), against a bar of 15% and 90% for predicting no change", "least_change_taken_as_resolved": "57%"}, "Tauc gap": {"bar": "missed, with an error in a change of 23%, against a bar of 9% and 39% for predicting no change", "least_change_taken_as_resolved": "26%"}, "mean bond length": {"bar": "missed, with an error in a change of 2.7% among films, against a bar of 2% and 22% for predicting no change", "least_change_taken_as_resolved": "4%"}, "mean coordination number": {"bar": "missed, with an error in a change of 13% (15% among films), against a bar of 10% and 69% for predicting no change", "least_change_taken_as_resolved": "17%"}}}, "atoms_in_the_cell": {"O": 66, "Si": 27, "Y": 8}, "density_g_per_cm3": 2.942, "youngs_modulus_gpa": 75.884, "mean_coordination": 4.514, "mean_bond_length_angstrom": 1.839, "formation_energy_ev_per_atom": -3.149, "static_dielectric_constant": 6.448, "refractive_index": 1.592, "tauc_gap_ev": 6.732, "bulk_modulus_gpa": 52.332, "shear_modulus_gpa": 30.153, "electronic_dielectric_constant": 2.498, "hse06_gap_between_levels_at_gamma_ev": 5.632, "failures": [], "structure_from_the_learned_potential": {"cubic_cell_side_angstrom": 11.273, "positions_angstrom": {"O": [[9.585, 9.398, 9.976], [8.284, 10.317, 4.718], [0.788, 5.327, 10.831], [8.778, 2.048, 5.21], [9.706, 5.321, 0.988], [10.065, 0.0, 2.634], [10.623, 11.266, 0.043], [6.262, 2.568, 4.309], [8.947, 6.243, 3.348], [0.505, 8.766, 3.65], [1.808, 10.026, 7.987], [5.825, 10.104, 3.439], [6.79, 4.926, 2.58], [5.512, 3.838, 0.738], [4.18, 8.08, 7.471], [6.093, 0.221, 5.656], [6.723, 2.612, 6.812], [7.794, 4.525, 5.04], [4.26, 6.037, 9.135], [8.452, 7.526, 8.352], [10.881, 2.246, 1.493], [2.918, 10.928, 10.218], [9.584, 4.533, 9.948], [3.765, 1.833, 0.205], [5.418, 3.134, 9.654], [2.182, 7.789, 1.757], [7.289, 9.962, 11.108], [7.278, 0.288, 8.014], [1.338, 0.238, 1.821], [3.052, 8.316, 9.737], [7.841, 7.532, 10.9], [4.344, 3.803, 3.151], [7.088, 5.143, 8.906], [3.153, 4.236, 10.812], [2.003, 1.139, 6.993], [10.436, 4.152, 3.264], [4.66, 1.162, 7.532], [6.298, 8.912, 5.761], [0.999, 10.584, 5.447], [5.46, 0.273, 10.428], [4.372, 7.181, 5.183], [3.252, 3.313, 7.837], [2.624, 5.962, 7.022], [10.888, 8.764, 1.15], [4.966, 4.407, 5.648], [10.784, 0.145, 7.383], [4.433, 1.135, 3.148], [4.318, 5.991, 1.93], [0.85, 9.335, 10.273], [6.662, 6.867, 4.232], [2.939, 9.797, 3.866], [9.017, 2.679, 8.542], [2.009, 8.145, 5.759], [6.573, 0.606, 1.557], [0.468, 1.91, 4.001], [9.146, 5.18, 7.401], [10.292, 6.999, 10.198], [3.608, 2.242, 5.315], [1.601, 3.743, 2.412], [4.268, 10.646, 1.301], [6.611, 6.458, 6.822], [7.911, 1.289, 10.68], [0.171, 4.009, 8.153], [5.674, 8.314, 9.683], [5.693, 8.22, 1.083], [0.187, 6.478, 2.41]], "Si": [[4.395, 3.233, 10.917], [11.063, 0.613, 1.562], [5.324, 0.061, 2.442], [6.849, 0.228, 11.269], [3.22, 7.278, 6.396], [6.533, 8.507, 11.062], [5.969, 7.365, 5.595], [0.647, 8.057, 2.201], [3.377, 1.981, 6.949], [5.25, 4.684, 2.139], [10.129, 5.54, 2.54], [6.728, 10.222, 4.886], [4.787, 3.214, 4.6], [7.48, 2.928, 5.321], [9.886, 4.041, 8.35], [2.206, 9.665, 9.522], [4.355, 7.629, 9.039], [7.868, 6.086, 7.853], [10.485, 5.537, 10.856], [1.664, 9.263, 4.671], [8.996, 7.867, 9.834], [0.24, 3.001, 2.822], [7.557, 5.582, 3.846], [6.223, 1.01, 7.063], [10.811, 9.674, 11.08], [1.048, 11.118, 7.057], [4.034, 0.266, 11.184]], "Y": [[9.958, 0.375, 4.698], [2.036, 4.863, 8.829], [2.233, 5.374, 1.261], [9.15, 0.527, 8.887], [5.196, 4.508, 7.761], [4.251, 8.228, 2.572], [7.509, 3.46, 10.307], [2.395, 0.791, 3.591]]}}, "structure_relaxed_by_dft": {"cubic_cell_side_angstrom": 11.255, "positions_angstrom": {"O": [[9.572, 9.38, 9.942], [8.28, 10.272, 4.735], [0.793, 5.31, 10.826], [8.76, 2.035, 5.206], [9.678, 5.311, 0.98], [10.025, 0.005, 2.616], [10.597, 0.003, 0.028], [6.247, 2.568, 4.299], [8.932, 6.255, 3.342], [0.5, 8.764, 3.643], [1.813, 9.998, 7.969], [5.823, 10.095, 3.443], [6.786, 4.915, 2.575], [5.507, 3.826, 0.741], [4.183, 8.071, 7.455], [6.093, 0.229, 5.648], [6.704, 2.61, 6.803], [7.784, 4.52, 5.03], [4.293, 6.028, 9.123], [8.444, 7.51, 8.317], [10.856, 2.254, 1.486], [2.912, 10.905, 10.203], [9.587, 4.512, 9.914], [3.757, 1.829, 0.203], [5.42, 3.117, 9.64], [2.178, 7.787, 1.757], [7.309, 9.95, 11.106], [7.251, 0.283, 8.022], [1.326, 0.236, 1.808], [3.048, 8.288, 9.721], [7.837, 7.511, 10.874], [4.329, 3.81, 3.141], [7.093, 5.13, 8.895], [3.154, 4.237, 10.796], [1.984, 1.142, 6.993], [10.408, 4.15, 3.261], [4.638, 1.151, 7.517], [6.269, 8.897, 5.762], [1.002, 10.57, 5.443], [5.457, 0.255, 10.423], [4.352, 7.161, 5.171], [3.249, 3.312, 7.833], [2.616, 5.958, 7.03], [10.859, 8.752, 1.145], [4.951, 4.403, 5.643], [10.762, 0.13, 7.381], [4.421, 1.149, 3.153], [4.323, 5.997, 1.919], [0.845, 9.321, 10.254], [6.641, 6.859, 4.223], [2.938, 9.79, 3.861], [9.01, 2.656, 8.512], [1.998, 8.134, 5.753], [6.56, 0.618, 1.564], [0.453, 1.9, 3.996], [9.136, 5.153, 7.369], [10.284, 6.978, 10.165], [3.585, 2.244, 5.308], [1.601, 3.732, 2.412], [4.255, 10.634, 1.319], [6.596, 6.436, 6.807], [7.906, 1.298, 10.67], [0.189, 3.99, 8.119], [5.679, 8.328, 9.663], [5.693, 8.221, 1.082], [0.186, 6.47, 2.402]], "Si": [[4.393, 3.227, 10.898], [11.03, 0.619, 1.547], [5.317, 0.071, 2.453], [6.851, 0.23, 0.006], [3.211, 7.268, 6.389], [6.54, 8.501, 11.045], [5.948, 7.349, 5.59], [0.639, 8.05, 2.194], [3.358, 1.982, 6.941], [5.247, 4.683, 2.13], [10.106, 5.538, 2.533], [6.717, 10.198, 4.89], [4.767, 3.213, 4.589], [7.466, 2.924, 5.314], [9.882, 4.013, 8.315], [2.203, 9.64, 9.507], [4.367, 7.622, 9.025], [7.863, 6.067, 7.827], [10.469, 5.52, 10.833], [1.66, 9.251, 4.666], [8.988, 7.849, 9.799], [0.232, 3.003, 2.822], [7.546, 5.582, 3.838], [6.206, 1.007, 7.063], [10.784, 9.662, 11.055], [1.043, 11.093, 7.051], [4.026, 0.259, 11.173]], "Y": [[9.937, 0.362, 4.685], [2.031, 4.857, 8.824], [2.237, 5.372, 1.272], [9.137, 0.509, 8.878], [5.201, 4.492, 7.759], [4.247, 8.233, 2.56], [7.51, 3.457, 10.296], [2.382, 0.8, 3.577]]}}, "run_times": ["melt and quench on the learned potential PET-MAD-S 1.6 (with VASP's single points, to correct its pressure), 6 runs (98 to 101 atoms): 4,347 to 7,989 s each on 4 vCPUs (AMD EPYC, Intel Xeon).", "r²SCAN+rVV10 relaxation in VASP, 6 runs (98 to 101 atoms): 223 to 886 s each on 16 vCPUs (AMD EPYC, Intel Xeon).", "r²SCAN response to a field in VASP, 4 runs (101 atoms): 926 to 1,948 s each on 16 vCPUs (AMD EPYC, Intel Xeon).", "r²SCAN+rVV10 force constants in VASP, 4 runs (101 atoms): 650 to 3,383 s each on 16 vCPUs (AMD EPYC).", "r²SCAN+rVV10 elastic constants in VASP, 6 runs (98 to 101 atoms): 940 to 1,371 s each on 16 vCPUs (AMD EPYC).", "HSE06 levels in VASP, 4 runs (101 atoms): 181 to 242 s each on 16 vCPUs (AMD EPYC).", "r²SCAN optical spectrum in VASP, 4 runs (101 atoms): 385 to 689 s each on 16 vCPUs (AMD EPYC, Intel Xeon)."]}